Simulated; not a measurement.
{"formula": "Y2PdSi3", "space_group": "Fmmm", "property": "relaxed structure and formation energy", "method": {"name": "r²SCAN", "program": "dft", "known_error": "On alloys and other crystals with few anions or none in our tests, it missed measured formation enthalpies by 0.05 eV per atom and volumes by 1.5% on average. Its competing phases and elements may have used one too. Put on one zero, their energies agreed within 0.13 meV per atom in nine of ten, but about one magnetic run in fifty ended in another state."}, "notes": ["A learned potential took the relaxation's first steps, and DFT finished it. No distortion of lower symmetry was looked for, except any that an order of spins or orbitals brings, so the crystal may be unstable against one.", "The hull is built from a list of measured and predicted phases of these elements, in the same method. Most of those were relaxed by a learned potential and then loosely by DFT, which in a few left the potential's cell as it was.", "In our tests the cohesive energies of 22 transition metals missed by 0.4 eV per atom on average, and a compound carries its elements' errors in proportion.", "The states at the Fermi level are averaged over about 0.1 eV.", "A label such as Y1 counts that element's sites, in the structure's order."], "values": {"formation_energy_eV_per_atom": -0.969, "energy_above_hull_meV_per_atom": 0, "cohesive_energy_eV_per_atom": 5.36, "band_gap_eV": 0.0, "states_at_fermi_level_per_eV_per_atom": 0.45, "unenhanced_sommerfeld_coefficient_mJ_per_K2_per_mol_of_atoms": 1.05, "density_g_per_cm3": 5.24, "volume_Å3_per_atom": 19.47, "magnetic_order": "none", "dimensions_of_bonding": 3, "is_polar": false, "nearest_neighbours_Å": {"Pd–Si": 2.34, "Si–Si": 2.34, "Y–Si": 3.07, "Y–Pd": 3.11}, "neighbours": {"Y1": "4 Pd at 3.11 Å and 8 Si (4 at 3.11 and 4 at 3.12 Å)", "Y2": "10 Si (2 at 3.07, 4 at 3.08 and 4 at 3.14 Å) and 2 Pd at 3.14 Å", "Pd": "3 Si (2 at 2.34 and 1 at 2.35 Å) and 6 Y (4 at 3.11 and 2 at 3.14 Å)", "Si1": "2 Si at 2.34 Å, 1 Pd at 2.35 Å and 6 Y (2 at 3.07 and 4 at 3.12 Å)", "Si2": "2 Si at 2.34 Å, 1 Pd at 2.34 Å and 6 Y (2 at 3.08, 2 at 3.11 and 2 at 3.14 Å)"}, "lowest_mixture_of_other_formulas": [{"formula": "Y3Pd2Si4", "space_group": "C2/m", "share_of_atoms": 0.6, "formation_energy_eV_per_atom": -0.974, "structure_is_from": "Alexandria"}, {"formula": "Y3Si5", "space_group": "P-62c", "share_of_atoms": 0.267, "formation_energy_eV_per_atom": -0.725, "structure_is_from": "our own calculations"}, {"formula": "YPdSi2", "space_group": "Pnma", "share_of_atoms": 0.133, "formation_energy_eV_per_atom": -0.893, "structure_is_by_analogy": true}], "energy_above_that_mixture_meV_per_atom": -72}, "structure": {"cell": {"a": 8.179, "b": 8.123, "c": 14.066}, "sites": [["Y", "8f", 0.25, 0.25, 0.25], ["Y", "8g", 0.2446, 0, 0], ["Pd", "8i", 0, 0, 0.3331], ["Si", "8i", 0, 0, 0.1658], ["Si", "16m", 0, 0.2505, 0.0831]], "relaxed_in": "r²SCAN", "before_relaxation": {"source": "a calculated one from the Alexandria database", "space_group": "Fmmm", "cell": {"a": 8.146, "b": 8.156, "c": 14.147}, "sites": [["Y", "8f", 0.25, 0.25, 0.25], ["Y", "8g", 0.2446, 0, 0], ["Pd", "8i", 0, 0, 0.3334], ["Si", "8i", 0, 0, 0.166], ["Si", "16m", 0, 0.2497, 0.083]]}}, "notes_on_the_results": {"notes": ["The formation energy is relative to hcp Y (ferromagnetic in r²SCAN, unlike the real metal; the moments lower it by about 40 meV per atom), fcc Pd (ferromagnetic in r²SCAN, unlike the real metal; the moments lower it by about 10 meV per atom) and diamond Si.", "Another structure of this formula, one from the Materials Project in space group P6/mmm, lies 5 meV per atom above the crystal, which counts as a tie, and has nearly the same volume.", "No lower state came from starting with parallel or opposed spins."]}, "run_times": {"relaxation_and_ground_state": ["The learned potential PET-MAD, first guess at the structure, which DFT may not use (12 atoms): 18 s on 4 vCPUs (AMD EPYC).", "r²SCAN single point, 6 runs (12 atoms): from 12 s (144 k-points, light settings) to 32 s (144 k-points, spin-polarised, light settings) on 4 vCPUs (AMD EPYC), summing to 2.2 min.", "r²SCAN single point, 5 runs: from 10 s (12 atoms, 400 k-points) to 26 s (24 atoms, 72 k-points, spin-polarised, light settings) on 16 vCPUs (AMD EPYC), summing to 89 s.", "r²SCAN relaxation (12 atoms, 192 k-points, 5 steps): 13 s on 16 vCPUs (AMD EPYC).", "r²SCAN single point with band energies (12 atoms, 180 k-points, bands at 160 k-points): 18 s on 16 vCPUs (AMD EPYC).", "Together these used 42 vCPU-minutes."]}}